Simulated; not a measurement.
{"formula": "Fr2PdSe2", "space_group": "Immm", "property": "spin–orbit splittings at the band edges", "method": {"name": "r²SCAN with spin–orbit coupling", "program": "dft", "known_error": "In our tests on 11 semiconductors with no atom heavier than tellurium, r²SCAN's split-off energies were typically 5% under the measured ones (in Carrier and Wei, arXiv:cond-mat/0403409), while its gaps are usually too narrow, and its spin splittings have had only one test against measurement (Sakano et al., arXiv:1205.3005)."}, "notes": ["The bands, and so the gap, were made self-consistent with spin–orbit coupling, with no atom moved.", "The crystal has an inversion, which with time reversal keeps every level twofold, so no band's spins are split.", "Coordinates of k are in the reciprocal axes of the conventional cell.", "The remaining notes are on the crystal's structure and ground state.", "Nearly all the compounds of Fr from which the hull is built are copies of like elements' compounds, so a missing competing phase is likelier than usual."], "caution": "The crystal's structure or ground state is in some doubt; see the notes after the results.", "structure": {"cell": {"a": 3.876, "b": 7.852, "c": 10.862}, "sites": [["Fr", "4i", 0, 0, 0.3067], ["Pd", "2b", 0, 0.5, 0.5], ["Se", "4g", 0, 0.204, 0]], "relaxed_in": "r²SCAN+rVV10", "starting_structure": "a guess, made by putting other elements into another crystal's structure, with its cell estimated from like compounds, by learned potentials and a fit to DFT's volumes"}, "values": {"r²SCAN_gap_without_the_coupling_eV": 1.01, "r²SCAN_gap_with_the_coupling_eV": 0.99, "valence_top_at": "Γ", "conduction_bottom_at": "near k = (0.28, 0.51, 0)", "valence_spin_splitting_meV": 0, "valence_spin_splitting_coefficient_α_eV_Å": 0, "conduction_spin_splitting_meV": 0, "conduction_spin_splitting_coefficient_α_eV_Å": 0}, "ground_state": {"method": "r²SCAN+rVV10", "program": "dft", "energy_above_hull_meV_per_atom": 0, "magnetic_order": "none"}, "notes_on_the_results": {"notes": ["Without the coupling, neither edge is a threefold level that lies clear of the other bands, so no split-off energy is given.", "The remaining notes are on the crystal's structure and ground state.", "At its size, the gap in r²SCAN+rVV10 is typically 20 to 40% too narrow, by our tests, and can be under half the real one."]}, "run_times": {"this_property": ["r²SCAN single point, 2 runs (5 atoms): 16 s (72 k-points) and 32 s (288 k-points) on 4 vCPUs (Intel Xeon).", "r²SCAN single point with band energies, 3 runs (5 atoms, 72 k-points): from 16 s (bands at 17 k-points) to 30 s (bands at 84 k-points) on 4 vCPUs (Intel Xeon), summing to 67 s.", "r²SCAN+SOC single point with band energies (5 atoms, 72 k-points, with a search for the band edges over many further k-points): 1.7 min on 16 vCPUs (Intel Xeon).", "Together these used 35 vCPU-minutes."]}}